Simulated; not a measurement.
{"formula": "Cs2RbPaSe4", "space_group": "P2/m", "property": "band gap", "method": {"name": "HSE06, without phonons or spin–orbit coupling, but for the values that name the coupling", "program": "dft", "known_error": "In our three tests on gaps that end in an empty f level, HSE06 without spin–orbit coupling lay 0 to 1.1 eV above the measured optical gap."}, "notes": ["The change that spin–orbit coupling makes to the gap is from HSE06 made self-consistent with it.", "Coordinates of k are in the reciprocal axes of the conventional cell.", "The remaining notes are on the crystal's structure and ground state.", "Few compounds of Pa have been made, so a missing competing phase is likelier than usual."], "values": {"band_gap_eV": 2.19, "gap_type": "indirect", "valence_top_at": "zone-boundary point k = (0.5, 0, −0.5)", "conduction_bottom_at": "zone-boundary point k = (0.5, 0.5, 0)", "least_direct_gap_eV": 2.37, "least_direct_gap_at": "zone-boundary point k = (0, 0.5, 0)", "band_gap_with_spin_orbit_eV": 1.97, "least_direct_gap_with_spin_orbit_eV": 2.13}, "structure": {"cell": {"a": 8.201, "b": 4.399, "c": 8.574, "beta": 107.31}, "sites": [["Cs", "1a", 0, 0, 0], ["Cs", "1e", 0.5, 0.5, 0], ["Rb", "1f", 0, 0.5, 0.5], ["Pa", "1g", 0.5, 0, 0.5], ["Se", "2m", 0.295, 0, 0.6919], ["Se", "2n", 0.3081, 0.5, 0.3141]], "relaxed_in": "r²SCAN+rVV10", "starting_structure": "a calculated one from the Alexandria database"}, "ground_state": {"method": "r²SCAN+rVV10", "program": "dft", "energy_above_hull_meV_per_atom": 0, "band_gap_eV": 1.36, "band_gap_with_spin_orbit_eV": 1.09, "magnetic_order": "none"}, "run_times": {"this_property": ["HSE06 single point with band energies, 2 runs (8 atoms): 26 s (12 k-points, bands at 2 k-points) and 2.9 min (54 k-points, bands at 7 k-points) on 16 vCPUs (AMD EPYC).", "HSE06+SOC single point with band energies (8 atoms, 12 k-points, bands at 2 k-points): 3.3 min on 16 vCPUs (AMD EPYC).", "Together these used 1.7 vCPU-hours."]}}